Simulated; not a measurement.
{"formula": "NbFe4Pt5", "space_group": "P4/mmm", "property": "Bader charges", "method": {"name": "r²SCAN, with Bader's analysis of the density", "program": "our DFT code", "known_error": "In our tests on over 100 crystals, our DFT code's and VASP's mean charges of an element differed by 0.01 e in the median, and by about 0.3 e at most, in perchlorates, where our DFT code's match a calculation with all the electrons."}, "notes": ["Sites are numbered by element in the order of the structure's list, and are given only where an element's atoms differ by 0.05 e or more.", "A Bader charge is not an oxidation state: in a salt it's usually smaller, and in an alloy it also counts how the atoms share the space.", "Our own script averages the atoms' charges, and gives any maximum of the density on a bond between two like atoms of a non-metal or metalloid to those atoms.", "Electrons between the atoms, as in an electride, count as an atom's unless the density has a maximum there.", "The values leave out spin–orbit coupling.", "The remaining notes are on the crystal's structure and ground state.", "r²SCAN puts the magnetic metals Cr, Fe and Co too low in energy beside many of their compounds, so one that has been made can seem unstable, most of all where that element is among its competing phases.", "r²SCAN can give a metal moments that are too large, or that the real one lacks, and can choose the wrong order."], "caution": "The crystal's structure or ground state is in some doubt; see the notes after the results.", "values": {"mean_charges_e": {"Nb": 1.15, "Fe": 0.77, "Pt": -0.85}, "charges_of_unlike_sites_e": {"Pt1": -0.79, "Pt2": -0.94, "Pt3": -0.79}, "mean_basin_volumes_Å3": {"Nb": 12.7, "Fe": 10.2, "Pt": 18.1}}, "structure": {"cell": {"a": 2.758, "c": 18.899}, "sites": [["Nb", "1a", 0, 0, 0], ["Fe", "2g", 0, 0, 0.2076], ["Fe", "2g", 0, 0, 0.4026], ["Pt", "1d", 0.5, 0.5, 0.5], ["Pt", "2h", 0.5, 0.5, 0.1081], ["Pt", "2h", 0.5, 0.5, 0.305]], "relaxed_in": "r²SCAN", "starting_structure": "a calculated one from the Alexandria database"}, "ground_state": {"method": "r²SCAN", "program": "our DFT code", "energy_above_hull_meV_per_atom": 34, "magnetic_order": "antiferromagnetic", "kind_of_order_is_decided_in_this_method": false}, "notes_on_the_results": {"notes": ["The remaining notes are on the crystal's structure and ground state.", "The magnetic order is undecided, since the lowest states are too close to rank with confidence."]}, "run_times": {"this_property": ["Our DFT code, r²SCAN single point with Bader charges (20 atoms, 338 k-points, spin-polarised): 68 s on 16 vCPUs (AMD EPYC)."]}}